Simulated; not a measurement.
{"property": "segregation of a dopant, solute or vacancy to a planar fault", "host": "Ru", "host_structure": "fcc", "fault": "intrinsic stacking fault on (1 1 1)", "guest": "S on a site of Ru", "series": ["Guests on sites of Ru at the intrinsic stacking fault on (1 1 1) in fcc Ru"], "definition": "A segregation energy is that of the cell with the guest at a site, less that with it at the reference, 12.0 Å from the fault's middle. A negative one means that the fault binds the guest.", "method": "r²SCAN in VASP 6.6.1, with plane waves and PAW, in a fixed periodic cell of 132 sites, in which the faults lie 24 Å apart and the guest 9.3 Å from its images. The learned potential PET-MAD, which knows no charge, relaxed 15 starts, with the guest or its neighbours pushed off each site. r²SCAN relaxed every atom, from each ideal site and from a form off it, with no shake to break a start's symmetry. It took the PAW files Ru and S, and our own optimiser moved the atoms. Any Bader charges are critic2's, on VASP's grid, and any moments are within the PAW spheres. The plane waves had a cutoff of 350 eV, with Gaussian smearing of 0.2 eV, and energies are taken to zero width. It was relaxed on 4×4×1 k-points, and its energy is on 7×7×2. Each final structure was run with and without spin, on the coarser mesh, and the lower state kept. PBEsol and RPBE repeated the main sites as single points on r²SCAN's structures, at 350 and 350 eV. The structures were scaled by 0.993 for PBEsol and 1.009 for RPBE, which brings the pure host to that functional's own volume. There is no spin–orbit coupling, and no vibration or temperature. Neighbours are listed out to 3.27 Å, or to 1.22 times the nearest one's distance if that is more. The clean fault's and the perfect crystal's values are from smaller cells, with their own meshes and cutoffs.", "known_errors": "No segregation energy has been checked directly. The changes that they imply in an intrinsic fault's energy missed their check against four measured alloys of Cu and Ag, with 5 to 10% of solute: all fell, as measured, but the median error was 75% (8 mJ/m²), and the three of Cu fell too far. Wider or longer cells, or denser k-meshes, moved the energies of ten substitutional solutes in nonmagnetic elemental metals by 0.005 eV (5%) on average, and at most by 0.02. Larger cells weren't tried in compounds. A search with three times the starts and no symmetry changed one of 13 cases drawn at random, none of them an interstitial, by over 0.01 eV. That was Ni in TiN, by 0.06, which can leave its site in several directions. A metal's expansion is an estimate, corrected by the finer mesh's stress and a guessed stiffness, and can differ by 0.05 Å from its relaxed structure's. Any checks and tests that are quoted were made in another program, our DFT code, on like cells. On six nonmagnetic solutes in metals, the two programs' segregation energies differed on average by 0.005 eV (6%) in r²SCAN, and 0.006 (9%) in PBEsol and RPBE.", "doubts": ["Some of these results are doubtful; see the notes after them."], "segregation_energy_on_the_site_nearest_the_fault's_middle_eV": {"r2SCAN": 0.535, "PBEsol": 0.445, "RPBE": 0.475}, "agreement": "The methods agree on the sign. They span 0.09, or 19% of their mean size.", "lowest_site_near_the_fault": {"height_ang": -5.43, "segregation_energy_eV": {"r2SCAN": 0.003, "PBEsol": -0.025, "RPBE": 0.001}}, "sites": [{"height_ang": -1.05, "segregation_energy_eV": {"r2SCAN": 0.535, "PBEsol": 0.445, "RPBE": 0.475}, "r2SCAN": {"without_the_guest": {"stacking": "hexagonal", "neighbours_ang": "3 Ru at 2.614, 3 Ru at 2.658, 6 Ru at 2.677"}, "neighbours_ang": "2 Ru at 2.364, 1 Ru at 2.374, 2 Ru at 2.712, 2 Ru at 2.724, 2 Ru at 2.734, 2 Ru at 3.044, 1 Ru at 3.054", "move_off_the_site_ang": 0.37, "bader_charge_e": -0.5, "segregation_on_the_coarser_mesh_eV": 0.553}}, {"height_ang": -3.22, "segregation_energy_eV": {"r2SCAN": 0.181, "PBEsol": 0.144, "RPBE": 0.16}, "r2SCAN": {"without_the_guest": {"stacking": "cubic", "neighbours_ang": "3 Ru at 2.658, 6 Ru at 2.677, 3 Ru at 2.696"}, "neighbours_ang": "1 Ru at 2.318, 4 Ru at 2.518, 2 Ru at 2.760, 2 Ru at 2.956, 2 Ru at 3.010, 1 Ru at 3.151", "move_off_the_site_ang": 0.47, "bader_charge_e": -0.5, "segregation_on_the_coarser_mesh_eV": 0.236}}, {"height_ang": -5.43, "segregation_energy_eV": {"r2SCAN": 0.003, "PBEsol": -0.025, "RPBE": 0.001}, "r2SCAN": {"without_the_guest": {"stacking": "cubic", "neighbours_ang": "3 Ru at 2.666, 6 Ru at 2.677, 3 Ru at 2.696"}, "neighbours_ang": "3 Ru at 2.425, 6 Ru at 2.754, 3 Ru at 3.091", "move_off_the_site_ang": 0.38, "bader_charge_e": -0.6, "segregation_on_the_coarser_mesh_eV": -0.03}}, {"height_ang": -9.79, "segregation_energy_eV": {"r2SCAN": -0.036}, "r2SCAN": {"without_the_guest": {"stacking": "cubic", "neighbours_ang": "9 Ru at 2.676, 3 Ru at 2.682"}, "neighbours_ang": "2 Ru at 2.404, 2 Ru at 2.436, 1 Ru at 2.764, 2 Ru at 2.786, 1 Ru at 2.817, 2 Ru at 3.069, 2 Ru at 3.089", "move_off_the_site_ang": 0.46, "bader_charge_e": -0.5, "segregation_on_the_coarser_mesh_eV": -0.052}}, {"height_ang": -11.97, "role": "the reference", "stands_at_eV": 0.0, "r2SCAN": {"without_the_guest": {"stacking": "cubic", "neighbours_ang": "12 Ru at 2.676"}, "neighbours_ang": "1 Ru at 2.403, 1 Ru at 2.408, 2 Ru at 2.423, 2 Ru at 2.778, 1 Ru at 2.792, 1 Ru at 2.804, 2 Ru at 3.083, 2 Ru at 3.088", "move_off_the_site_ang": 0.47, "bader_charge_e": -0.5}}], "change_in_the_fault's_energy_for_each_percent_of_those_sites_mJ_per_m2": {"about": "It's an estimate for dilute guests spread at random, with no segregation. One part sums the energies on the 6 atomic planes of Ru nearest the fault, and is uncertain by about 5.6, from the reference alone. The other is from the fault's own stress, as each per cent changes the lattice by +0.057%, taken as alike along all axes.", "r2SCAN": 33.1, "its_parts": {"from_the_sites": 37.2, "from_the_lattice": -4.1}}, "relaxation_volume_at_the_reference_from_the_cell's_pressure_r2SCAN_ang3": 2.3, "clean_fault_r2SCAN": {"energy_mJ_per_m2": -605, "expansion_along_the_normal_ang": -0.1, "volume_for_each_site_ang3": 13.51}, "perfect_crystal_r2SCAN": {"space_group": "Fm-3m (225)", "unstrained_cell_to_which_the_indices_refer": {"a_ang": 3.786, "b_ang": 3.786, "c_ang": 3.786, "alpha": 90.0, "beta": 90.0, "gamma": 90.0}, "bulk_modulus_at_fixed_shape_and_sites_GPa": 333}, "structures_r2SCAN": {"about": "The atoms are those nearest the guest, in Å from it, with z along the fault's normal.", "cell_ang": [[8.031, -4.637, 0.0], [0.0, 9.273, 0.0], [0.0, 0.0, 23.945]], "at_a_height_of_-1.05_ang": ["S 0.000 0.000 0.000", "Ru 1.354 0.795 1.766", "Ru -0.012 -1.571 1.766", "Ru -1.375 0.794 1.764", "Ru 2.684 -0.003 -0.387", "Ru 1.345 -2.323 -0.387", "Ru 1.328 2.347 -0.387", "Ru -1.369 -2.324 -0.387", "Ru -2.707 -0.003 -0.387", "Ru -1.350 2.346 -0.387", "Ru 1.364 0.801 -2.600", "Ru -0.011 -1.581 -2.600", "Ru -1.386 0.800 -2.601", "Ru 2.670 -1.541 1.737", "Ru -2.692 -1.541 1.736", "Ru -0.012 3.102 1.736", "Ru -0.012 0.007 3.886", "Ru 2.652 -1.531 -2.533", "Ru -2.675 -1.531 -2.532", "Ru -0.011 3.082 -2.532", "Ru 4.003 0.783 1.742", "Ru 1.324 -3.858 1.742", "Ru 2.668 3.095 1.742", "Ru -1.346 -3.858 1.742", "Ru -2.691 3.095 1.741", "Ru 4.000 2.322 -0.372", "Ru -0.011 -4.625 -0.372", "Ru 4.008 -2.314 -0.372", "Ru 2.672 0.011 3.916", "Ru 1.326 -2.320 3.916"], "at_the_reference": ["S 0.000 0.000 0.000", "Ru 1.362 -1.962 -0.268", "Ru -1.372 -1.961 -0.268", "Ru 1.369 -0.385 1.961", "Ru -1.377 -0.384 1.959", "Ru -0.006 -1.182 -2.511", "Ru 2.737 0.411 -0.268", "Ru -2.749 0.411 -0.269", "Ru -0.005 1.998 1.967", "Ru 1.363 1.192 -2.493", "Ru 1.353 2.759 -0.265", "Ru -1.375 1.192 -2.493", "Ru -1.364 2.759 -0.265", "Ru -0.005 -2.699 1.929", "Ru 2.651 -1.130 -2.441", "Ru -2.663 -1.130 -2.441", "Ru 2.660 1.938 1.905", "Ru -2.669 1.937 1.905", "Ru -0.006 3.467 -2.426", "Ru -0.005 -4.238 -0.258", "Ru 2.677 -2.692 1.934", "Ru -2.686 -2.692 1.934", "Ru -0.004 -1.146 4.125", "Ru 1.324 -3.466 -2.452", "Ru 4.005 -1.919 -0.264", "Ru -1.336 -3.466 -2.452", "Ru 4.001 -0.381 1.932", "Ru -4.010 -0.381 1.932", "Ru 1.327 1.163 4.119", "Ru -1.336 1.163 4.119"]}, "notes_on_the_results": {"doubts": ["The two farthest sites differ by 0.036 eV, or 7% of the largest energy near the fault, so the reference is that uncertain.", "The guest lies 0.47 Å off its site at the reference, and not every direction was tried at each site. "]}, "run_times": ["r²SCAN relaxation of the perfect crystal, in VASP (1 atoms): 294 s on 16 vCPUs (AMD EPYC).", "r²SCAN relaxation of a fault, with single points of it and of the perfect crystal, in VASP (11 atoms): 1,839 s on 32 vCPUs (AMD EPYC).", "a search of a guest's sites and forms on the learned potential PET-MAD (132 atoms): 54 s on 16 vCPUs (Intel Xeon).", "r²SCAN runs of the wide cell without a guest, in VASP, 2 runs (132 atoms): 2,481 to 8,462 s each on 32 vCPUs (AMD EPYC, Intel Xeon).", "r²SCAN relaxation and single point of a guest at one site, in VASP, 10 runs (132 atoms): 4,551 to 38,978 s each on 32 vCPUs (AMD EPYC, Intel Xeon).", "PBEsol search for the perfect crystal's volume, in VASP (1 atoms): 49 s on 16 vCPUs (AMD EPYC).", "PBEsol single points on r²SCAN's structures, in VASP, 4 runs (132 atoms): 3,619 to 14,943 s each on 32 vCPUs (AMD EPYC).", "RPBE search for the perfect crystal's volume, in VASP (1 atoms): 65 s on 16 vCPUs (AMD EPYC).", "RPBE single points on r²SCAN's structures, in VASP, 4 runs (132 atoms): 2,861 to 22,687 s each on 32 vCPUs (AMD EPYC)."]}